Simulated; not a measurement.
{"formula": "AgPtO3", "space_group": "Fd-3m", "property": "electric field gradients and quadrupole couplings", "method": {"name": "r²SCAN", "program": "dft", "known_error": "In our tests on 74 crystals, none a known magnet or with a U, 83 quadrupole couplings lay typically 10% from the measured ones, but small ones can be far off, and in four salts with nearly degenerate d orbitals Fe's Mössbauer splittings were mostly 1.6 to 3 times too large."}, "notes": ["The gradients are for atoms at rest. Vzz is the tensor's principal value of largest size. A coupling is the size of eQVzz/h, for the isotope's tabulated quadrupole moment Q (Stone, IAEA, INDC(NDS)-0833, 2021).", "Spin–orbit coupling is left out, which can move the gradients at and beside Pt. In our tests it moved some heavy elements' by next to nothing, and Bi's in Bi₂Se₃ by over half.", "The gradients are those of the magnetic state, whose order, uneven filling of the orbitals or slight distortion can give a site a gradient or an asymmetry that the structure's symmetry forbids. Where it makes a site's atoms differ, the largest is given. An NQR line leaves out the hyperfine field of that order, which would split it.", "The remaining notes are on the crystal's structure and ground state.", "Without a U, r²SCAN can turn an insulating oxide or halide with moments into a metal.", "r²SCAN can give a metal moments that are too large, or that the real one lacks, and can choose the wrong order."], "caution": "Some of these results are doubtful; see the notes after them.", "values": {"sites": {"Ag": {"Vzz_1e21_V_per_m2": 11.1, "asymmetry": 0.0}, "Pt": {"Vzz_1e21_V_per_m2": null}, "O": {"Vzz_1e21_V_per_m2": 8.55, "asymmetry": 0.69, "Vzz_axis": "along ⟨110⟩", "isotope": "17O", "quadrupole_coupling_size_MHz": 5.29, "highest_NQR_line_MHz": 1.47}}}, "structure": {"origin_choice": 2, "cell": {"a": 10.036}, "sites": [["Ag", "16c", 0, 0, 0], ["Pt", "16d", 0.5, 0.5, 0.5], ["O", "48f", 0.4136, 0.125, 0.125]], "relaxed_in": "r²SCAN", "starting_structure": "a guess, made by putting other elements into another crystal's structure, and relaxing or resizing it with learned potentials"}, "ground_state": {"method": "r²SCAN", "program": "dft", "energy_above_hull_meV_per_atom": 36, "magnetic_order": "ferromagnetic"}, "notes_on_the_results": {"notes": ["In 10²¹ V/m², Vzz comes out as +0.87 (asymmetry 0.00) at Pt. That isn't given as a value, since it's what is left of large parts that cancel, on which our codes have disagreed.", "By Löwdin's projections, O's p orbital along the axis of Vzz holds 1.48 electrons, and the two across it 1.70 each on average. These counts move charge from anions to cations, so they compare only between sites with like neighbours, and to about 0.03 electron. In our tests such counts followed large changes of a gradient, but not always those of about 10%.", "At Ag, a coarser mesh of k-points may change the gradient by up to a quarter, or by 0.04 × 10²¹ V/m² where it is small.", "The remaining notes are on the crystal's structure and ground state.", "The crystal lies 36 meV per atom above another structure of this formula, one from our own calculations in space group Cmmm.", "The Ag and Pt ions lie on a symmetry axis and, by a rough count from the net moment, may have their d level partly filled, and no run started from a Jahn–Teller distortion that alternates from ion to ion. So r²SCAN could have missed a gap that needs such a distortion, or an order of the orbitals or charges."]}, "run_times": {"this_property": ["r²SCAN single point with electric field gradients, 2 runs (20 atoms, spin-polarised): 16 s (7×7×7 k-mesh) and 33 s (9×9×9 k-mesh) on 16 vCPUs (AMD EPYC).", "r²SCAN single point (20 atoms, 8×8×8 k-mesh, spin-polarised): 35 s on 16 vCPUs (AMD EPYC).", "Together these used 22 vCPU-minutes."]}}